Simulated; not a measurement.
{"formula": "Rh3PdB2", "space_group": "C2/m", "property": "plasma frequency and Fermi velocity", "method": {"name": "r²SCAN", "program": "The DFT code and BoltzTraP2 26.3.1", "known_error": "In our tests on 28 metals, its plasma frequencies missed the measured ones by 13% in the median and were mostly too high, most of all in the magnets Fe and FeSn, at 1.7 and 2.6 times the measured."}, "notes": ["BoltzTraP2 interpolated the bands from 2871 irreducible k-points. The sums over the Fermi surface are at 300 K, without spin–orbit coupling. The plasma frequency is Drude's, unscreened. All electrons are taken to have one mean free path λ, which isn't calculated. Correlations that make electrons heavier are left out."], "values": {"plasma_frequency_eV": 3.86, "rms_fermi_velocity_1e5_m_per_s": 3.42, "resistivity_times_mean_free_path_1e-16_ohm_m2": 12.3, "lowest_plasma_frequency_eV": 3.49, "highest_plasma_frequency_eV": 4.18, "resistivity_times_mean_free_path_along_best_axis_1e-16_ohm_m2": 11.0, "resistivity_times_mean_free_path_along_worst_axis_1e-16_ohm_m2": 13.8}, "structure": {"cell": {"a": 12.146, "b": 3.269, "c": 8.219, "beta": 116.69}, "sites": [["Rh", "4i", 0.0705, 0, 0.1823], ["Rh", "4i", 0.179, 0, 0.5474], ["Rh", "4i", 0.2906, 0, 0.9115], ["Pd", "4i", 0.435, 0, 0.2992], ["B", "4i", 0.1182, 0, 0.9335], ["B", "4i", 0.3694, 0, 0.6358]], "relaxed_in": "r²SCAN", "starting_structure": "a calculated one from the Alexandria database"}, "ground_state": {"method": "r²SCAN", "program": "dft", "energy_above_hull_meV_per_atom": 38, "magnetic_order": "none"}, "notes_on_the_results": {"notes": ["The plasma frequency is 4.18 eV at 6° from a, 3.89 along b and 3.49 at 6° from the normal to the ab plane, with a root mean square of 3.86. On their own k-mesh, these sums have 0.59 states per eV and atom at the Fermi level.", "The resistivity times λ is 11.0 × 10⁻¹⁶ Ω m² at 3° from a, 12.5 along b and 13.8 at 3° from the normal to the ab plane, with a harmonic mean of 12.3."]}, "run_times": {"this_property": ["r²SCAN single point with band energies, 9 runs (12 atoms, 288 k-points): from 11 s (bands at 144 k-points) to 30 s (bands at 957 k-points) on 16 vCPUs, summing to 3.0 min.", "BoltzTraP2, band interpolation and Boltzmann transport, 4 runs (12 atoms, 7 bands): from 4 s (144 irreducible k-points) to 57 s (2,871 irreducible k-points) on 4 vCPUs (Intel Xeon), summing to 78 s.", "Together these used 53 vCPU-minutes."]}}